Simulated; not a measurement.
{"formula": "CuCr5S8", "space_group": "F-43m", "property": "lattice thermal conductivity", "of": {"temperature_K": 300}, "method": {"name": "harmonic phonons by finite displacements in r²SCAN", "program": "Our DFT code for the forces and phonopy 4.13 for the interpolation, with our own scripts for the force constants and sums", "known_error": "In our tests of r²SCAN, 11 of 136 crystals with a measured structure had an imaginary mode, and in 7 crystals whose lowest mode was at 20i to 73i cm⁻¹, VASP's lay within 9 cm⁻¹ of it."}, "notes": ["The electrons are smeared by 0.15 eV, which weakens any anomaly that comes from the Fermi surface.", "The k-points can move a metal's low modes far: in our tests a denser mesh raised one by half in one metal, and made a large imaginary one real in another.", "The remaining notes are on the crystal's structure and ground state.", "Without a U, r²SCAN can turn an insulating sulfide or selenide with moments into a metal, as r²SCAN did GaV₄S₈ in our tests, though most such metals had no gap in HSE06 either.", "r²SCAN can give a metal moments that are too large, or that the real one lacks, and can choose the wrong order.", "r²SCAN's large moments on Cr made several metals' volumes over 5% too large in our tests."], "caution": "The crystal's structure or ground state is in some doubt; see the notes after the results.", "structure": {"cell": {"a": 9.95}, "sites": [["Cu", "4a", 0, 0, 0], ["Cr", "4c", 0.25, 0.25, 0.25], ["Cr", "16e", 0.6277, 0.6277, 0.6277], ["S", "16e", 0.3841, 0.3841, 0.3841], ["S", "16e", 0.8673, 0.8673, 0.8673]], "relaxed_in": "r²SCAN", "starting_structure": "a calculated one, made by putting other elements into a structure from the Materials Project or the Crystallography Open Database and relaxing it with the learned potential PET-OMat"}, "values": {"conductivity_W_per_m_K": null}, "ground_state": {"method": "r²SCAN", "program": "our DFT code", "energy_above_hull_meV_per_atom": 15, "magnetic_order": "ferromagnetic"}, "notes_on_the_results": {"notes": ["No conductivity was calculated, since the Boltzmann equation needs every phonon to be real.", "There are imaginary modes at 1 of the 3 wavevectors that were calculated. The lowest calculated mode is 17i cm⁻¹ at L. It has 59% of its kinetic energy on S and 36% on Cr, and moves the atoms mostly across the wavevector. S moves furthest. So in r²SCAN the crystal would distort at 0 K, but that functional can invent such a mode in a magnetic metal. In our test it gave a stable ferromagnet (hcp Co) a mode of about 250i cm⁻¹ in two codes, where PBEsol has a real one at 266 cm⁻¹.", "The remaining notes are on the crystal's structure and ground state.", "The Cr ions lie on a symmetry axis and, by a rough count from the net moment, may have their d level partly filled, and no run started from a Jahn–Teller distortion that alternates from ion to ion. So r²SCAN could have missed a gap that needs such a distortion, or an order of the orbitals or charges.", "The ground state's Fermi level lies about 0.6 eV below a gap of about 0.4 eV, with 2 holes between them for every 14 atoms."]}, "run_times": {"this_property": ["Our DFT code, r²SCAN single point (14 atoms, 6×6×6 k-mesh, spin-polarised): 37 s on 4 vCPUs (AMD EPYC).", "Our DFT code, r²SCAN single point, 36 runs (spin-polarised): from 18 s (14 atoms, 8×8×8 k-mesh) to 4.7 min (28 atoms, 256 k-points) on 16 vCPUs (AMD EPYC), summing to 77 min.", "phonopy, phonon spectrum and thermal properties from given force constants (14 atoms): 2 s on 4 vCPUs (AMD EPYC).", "phonopy, phonon density of states from given force constants (14 atoms): 2 s on 4 vCPUs (AMD EPYC).", "Together these used 21 vCPU-hours."]}}